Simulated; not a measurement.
{"formula": "Tl4AlF7", "space_group": "C2/m", "property": "orbital make-up of the electronic states", "method": {"name": "r²SCAN+rVV10, with Löwdin's projections of the states", "program": "our DFT code", "known_error": "In our tests on 61 crystals, our DFT code and VASP agreed within 0.05 eV on a centre and 1 point on a share nine times in ten, but another choice of orbitals often changes a share by 10 to 60% of itself, and typically moves a centre by 0.1 eV, or by 0.3 for an early metal's d and 0.7 for a metal's p."}, "notes": ["Our DFT code projects the states on free atoms' orbitals, made orthogonal by Löwdin's method, and our own script averages over energy, so counts and shares are approximate.", "A shell's centre is the mean energy of the middle 80% of its filled states, over all its element's atoms, and its marks are the means around their 10% and 90% points. Its count includes its share of the bonds, so a formally empty shell has one too.", "What a shell has below the lowest energy that is counted, as in the 2s bands of N, O and F, is left out, so its count can be short.", "Energies are from the valence-band top, and states are counted down to −12 eV, or −17 for Tl 6s. A shell may have gaps between its marks, so its centre is a mean and needn't be a level. Weight in a distant band can pull a mark far out, and the centre too.", "The shares of the highest filled and the lowest empty state are means over any states that are degenerate with them. Those within 0.3 eV can differ, since a flatter band nearby can outweigh that state.", "The rest of the states lies in shells that aren't named, such as most elements' outer s, or in no orbital, as between the atoms.", "These states are calculated without spin–orbit coupling, which would split Tl 6p.", "The remaining notes are on the crystal's structure and ground state.", "Without spin–orbit coupling, the gap in r²SCAN+rVV10 of a halide of Tl or Pb is typically about 10% too narrow.", "With spin–orbit coupling a gap in r²SCAN+rVV10 is usually too narrow, so it needn't be nearer the real one than the gap without."], "caution": "The crystal's structure or ground state is in some doubt; see the notes after the results.", "values": {"filled_shells": {"Tl 6s": {"electrons_per_atom": 1.7, "centre_eV": -2.43, "lower_mark_eV": -5.2, "upper_mark_eV": -0.2}, "Tl 6p": {"electrons_per_atom": 0.6, "centre_eV": -2.96, "lower_mark_eV": -5.0, "upper_mark_eV": -0.5}, "Al 3p": {"electrons_per_atom": 0.6, "centre_eV": -5.15, "lower_mark_eV": -6.8, "upper_mark_eV": -3.5}, "F 2p": {"electrons_per_atom": 5.6, "centre_eV": -3.36, "lower_mark_eV": -5.5, "upper_mark_eV": -1.8}}, "shares_within_0.3_eV_of_the_valence_band_top_percent": {"Tl 6s": 55, "F 2p": 36, "Tl 6p": 8, "the rest": 1}, "shares_within_0.3_eV_of_the_conduction_band_bottom_percent": {"Tl 6p": 79, "F 2p": 8, "Tl 6s": 6, "the rest": 6}, "shares_of_the_highest_filled_state_percent": {"Tl 6s": 56, "F 2p": 37, "Tl 6p": 6, "the rest": 1}, "shares_of_the_lowest_empty_state_percent": {"Tl 6p": 81, "F 2p": 8, "Tl 6s": 3, "the rest": 8}}, "structure": {"cell": {"a": 12.967, "b": 3.733, "c": 11.175, "beta": 126.47}, "sites": [["Tl", "4i", 0.2182, 0, 0.6332], ["Tl", "4i", 0.4158, 0, 0.1968], ["Al", "2a", 0, 0, 0], ["F", "2b", 0, 0.5, 0], ["F", "4i", 0.0813, 0, 0.1974], ["F", "4i", 0.148, 0, 1.022], ["F", "4i", 0.3565, 0, 0.5541]], "relaxed_in": "r²SCAN+rVV10", "starting_structure": "a calculated one from the Alexandria database"}, "ground_state": {"method": "r²SCAN+rVV10", "program": "our DFT code", "energy_above_hull_meV_per_atom": 35, "magnetic_order": "none"}, "repeats": [{"of": "the analysis of the shells", "report": ["Our own script projected VASP's r²SCAN+rVV10 states of our DFT code's structure on free atoms' orbitals, made orthogonal by Löwdin's method, so counts and shares are approximate.", "Filled states per atom, of the shells that this analysis covers, with their centre, and in brackets their mean energies around the 10% and the 90% mark: Tl 6s, 1.7 electrons at −2.42 eV (−5.16 to −0.17); Tl 6p, 0.6 electrons at −2.93 eV (−5.00 to −0.54); Al 3p, 0.5 electrons at −5.11 eV (−6.73 to −3.43); F 2p, 5.6 electrons at −3.35 eV (−5.46 to −1.77).", "Energies are from the valence-band top, and states are counted down to −12 eV, or −17 for Tl 6s. A shell may have gaps between its marks, and a little weight in a distant band can pull either one far out."]}, {"of": "the analysis of the band edges", "report": ["Our own script projected VASP's r²SCAN+rVV10 states of our DFT code's structure on free atoms' orbitals, made orthogonal by Löwdin's method, so counts and shares are approximate.", "States within 0.3 eV of the valence-band top: 55% Tl 6s, 36% F 2p and 8% Tl 6p. The highest filled state itself is 56% Tl 6s, 37% F 2p and 6% Tl 6p.", "States within 0.3 eV of the conduction-band bottom: 80% Tl 6p, 8% F 2p, 6% Tl 6s and 6% in other orbitals. The lowest empty state itself is 82% Tl 6p, 8% F 2p, 3% Tl 6s and 7% in other orbitals.", "The analysis covers only Tl 6s, Tl 6p, Al 3p and F 2p, so any other shell counts among the other orbitals, however large its part."]}], "notes_on_the_results": {"notes": ["The remaining notes are on the crystal's structure and ground state.", "The crystal's relaxation moved far from the starting structure.", "The crystal's strongest bonds, judged by their lengths, formed layers before its relaxation, and now form a three-dimensional network."]}, "run_times": {"this_property": ["Our DFT code, r²SCAN+rVV10 single point with density of states (12 atoms, 7×7×7 k-mesh, 16×16×16 k-mesh for the density of states): 2.0 min on 16 vCPUs (Intel Xeon)."]}}